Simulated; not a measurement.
{"formula": "K2InCrF6", "space_group": "Pmmn", "property": "relaxed structure and formation energy", "method": {"name": "r²SCAN+U (U = 1 eV on Cr)", "program": "dft", "known_error": "On oxides and halides with a U in our tests, it missed measured formation enthalpies by 0.03 eV per atom and volumes by 1% on average. Its competing phases and elements may have used any of our builds. Put on one zero, their energies agreed within 0.13 meV per atom in nine of ten, but about one magnetic run in fifty ended in another state."}, "notes": ["A learned potential took the relaxation's first steps, and DFT finished it. No distortion of lower symmetry was looked for, except any that an order of spins or orbitals brings, so the crystal may be unstable against one.", "The hull is built from a list of measured and predicted phases of these elements, in the same method. Most of those were relaxed by a learned potential and then loosely by DFT, which in a few left the potential's cell as it was.", "The energies of the metals with a U, and of O₂, F₂ and Cl₂, each have a shift that is fitted to measured formation enthalpies.", "In our tests on fluorides of Cr and Co, the method favoured the metal's higher valence by about 0.2 eV per metal atom, which bears on the energy above the hull.", "A label such as F1 counts that element's sites, in the structure's order.", "The formation energy is relative to bcc K, tetragonal In, Cr's fitted energy and F₂'s fitted energy.", "Our list of phases has no other structure of this formula, so none was compared.", "In our tests on five chlorides and bromides, the gap in r²SCAN with a U was up to 1.5 eV too narrow. We have tested no fluoride, whose gap may be several eV too narrow.", "r²SCAN+U can choose the wrong magnetic order, or give one to a crystal that really has none."], "caution": "Some of these results are doubtful; see the notes after them.", "values": {"formation_energy_eV_per_atom": -2.823, "energy_above_hull_meV_per_atom": 65, "band_gap_eV": 3.33, "gap_is_direct": false, "least_direct_gap_eV": 3.49, "density_g_per_cm3": 3.28, "volume_Å3_per_atom": 18.19, "magnetic_order": "ferromagnetic", "kind_of_order_is_decided_in_this_method": false, "net_moment_μB_per_formula_unit": 3.0, "dimensions_of_bonding": 2, "is_polar": false, "nearest_neighbours_Å": {"Cr–F": 1.88, "In–F": 2.37, "K–F": 2.63}, "neighbours": {"K": "9 F at 2.63 to 3.02 Å", "In": "4 F (2 at 2.37 and 2 at 2.52 Å) [InF₄, all to one side, with angles of 75, 84 and 139°]", "Cr": "6 F (2 at 1.88, 2 at 1.92 and 2 at 1.96 Å) [CrF₆ octahedron, angles 88 to 94°]", "F1": "1 Cr at 1.92 Å, 1 In at 2.52 Å and 3 K (1 at 2.63 and 2 at 2.96 Å)", "F2": "1 Cr at 1.88 Å and 2 K at 2.65 Å", "F3": "1 Cr at 1.96 Å, 1 In at 2.37 Å (Cr–F–In 178°) and 4 K (2 at 2.99 and 2 at 3.02 Å)"}, "shortest_distances_of_other_pairs_Å": {"K–Cr": 3.51, "K–K": 3.77, "K–In": 3.84}, "lowest_mixture_of_other_formulas": [{"formula": "K2CrF5", "space_group": "Pnma", "share_of_atoms": 0.667, "formation_energy_eV_per_atom": -3.136, "structure_is_by_analogy": true}, {"formula": "KIn2F7", "space_group": "Immm", "share_of_atoms": 0.167, "formation_energy_eV_per_atom": -2.916, "structure_is_from": "the Materials Project"}, {"formula": "KCrF4", "space_group": "Pnma", "share_of_atoms": 0.1, "formation_energy_eV_per_atom": -3.113, "structure_is_from": "the Materials Project"}, {"formula": "In", "share_of_atoms": 0.067}], "energy_above_that_mixture_meV_per_atom": 65}, "structure": {"origin_choice": 2, "cell": {"a": 5.886, "b": 8.578, "c": 7.207}, "sites": [["K", "4e", 0.25, 0.03, 0.2024], ["In", "2a", 0.25, 0.25, 0.7223], ["Cr", "2b", 0.25, 0.75, 0.8366], ["F", "4e", 0.25, 0.5257, 0.8437], ["F", "4f", 0.516, 0.25, 0.3402], ["F", "4f", 0.5186, 0.25, 0.9673]], "relaxed_in": "r²SCAN+U (U = 1 eV on Cr)", "before_relaxation": {"source": "a calculated one from the Alexandria database", "space_group": "Pmmn", "origin_choice": 2, "cell": {"a": 6.03, "b": 8.91, "c": 6.937}, "sites": [["K", "4e", 0.25, 0.0317, 0.1951], ["In", "2a", 0.25, 0.25, 0.6996], ["Cr", "2b", 0.25, 0.75, 0.8074], ["F", "4e", 0.25, 0.5301, 0.8133], ["F", "4f", 0.513, 0.25, 0.3823], ["F", "4f", 0.5216, 0.25, 0.9886]]}}, "notes_on_the_results": {"notes": ["Another state ties with parallel spins, which are shown by convention.", "The lowest orders that were compared lie within 1 meV per magnetic atom of each other, so in this method the crystal would order only below about 10 K, if at all, unless other pairs of spins couple more strongly.", "Through its 4 F, In shares corners with 4 Cr. Through its 6 F, Cr shares corners with 4 In. That count leaves out K.", "The strongest bonds, judged by their lengths, form layers, and the shortest contact between those is In–F at 3.17 Å.", "The magnetic order is undecided, since the lowest states are too close to rank with confidence.", "The gap depends on the order: in r²SCAN+U and on the same k-points, another state, with opposed spins and no net moment, has a gap that is 0.23 eV wider.", "Occupations of the d shells' natural orbitals, out of 1 for each spin, with U = 1 eV on Cr: Cr, majority 0.98, 0.97 × 2, 0.25 × 2 and minority 0.20 × 2, 0.09 × 3.", "The band gap is indirect, from the zone-boundary point k = (0, 0.5, 0.5) to a point near k = (0.44, 0, 0). Both edges of the gap belong to the majority spin. The least direct gap within one spin lies at a point near k = (0, 0.33, 0.5). Here k is in the reciprocal axes of the conventional cell."]}, "run_times": {"relaxation_and_ground_state": ["The learned potential PET-OMat, first guess at the structure, which DFT may not use (20 atoms): 7 s on 4 vCPUs (Intel Xeon).", "r²SCAN+U single point, 6 runs (20 atoms): from 15 s (24 k-points, light settings) to 33 s (32 k-points, spin-polarised, light settings) on 4 vCPUs (Intel Xeon), summing to 2.8 min.", "r²SCAN+U single point, 6 runs (40 atoms, spin-polarised, light settings): from 13 s (12 k-points) to 26 s (18 k-points) on 16 vCPUs (Intel Xeon), summing to 1.9 min.", "r²SCAN+U relaxation, 3 runs (spin-polarised): from 17 s (20 atoms, 24 k-points, 9 steps) to 66 s (40 atoms, 60 k-points, 2 steps) on 16 vCPUs (Intel Xeon), summing to 1.7 min.", "r²SCAN+U single point with band energies, 3 runs (20 atoms, 120 k-points, spin-polarised): from 19 s (bands at 8 k-points) to 43 s (bands at 42 k-points) on 16 vCPUs (Intel Xeon), summing to 1.7 min.", "Together these used 97 vCPU-minutes."]}}